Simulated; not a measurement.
{"formula": "Sc2RuGe", "space_group": "P4/mmm", "property": "Bader charges", "method": {"name": "r²SCAN, with Bader's analysis of the density", "program": "our DFT code", "known_error": "In our tests on over 100 crystals, our DFT code's and VASP's mean charges of an element differed by 0.01 e in the median, and by about 0.3 e at most, in perchlorates, where our DFT code's match a calculation with all the electrons."}, "notes": ["A Bader charge is not an oxidation state: in a salt it's usually smaller, and in an alloy it also counts how the atoms share the space.", "Our own script averages the atoms' charges, and gives any maximum of the density on a bond between two like atoms of a non-metal or metalloid to those atoms.", "Electrons between the atoms, as in an electride, count as an atom's unless the density has a maximum there."], "values": {"mean_charges_e": {"Sc": 1.49, "Ru": -1.69, "Ge": -1.3}, "mean_basin_volumes_Å3": {"Sc": 10.7, "Ru": 24.3, "Ge": 24.1}}, "structure": {"cell": {"a": 3.321, "c": 6.325}, "sites": [["Sc", "2g", 0, 0, 0.2377], ["Ru", "1c", 0.5, 0.5, 0], ["Ge", "1d", 0.5, 0.5, 0.5]], "relaxed_in": "r²SCAN", "starting_structure": "a calculated one from the Alexandria database"}, "ground_state": {"method": "r²SCAN", "program": "our DFT code", "energy_above_hull_meV_per_atom": 88, "magnetic_order": "none"}, "run_times": {"this_property": ["Our DFT code, r²SCAN single point with Bader charges (4 atoms, 3,072 k-points): 17 s on 4 vCPUs (AMD EPYC)."]}}